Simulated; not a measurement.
{"formula": "MgZnAl2", "space_group": "I-4m2", "property": "orbital make-up of the electronic states", "method": {"name": "r²SCAN, with Löwdin's projections of the states", "program": "our DFT code", "known_error": "In our tests on 61 crystals, our DFT code and VASP agreed within 0.05 eV on a centre and 1 point on a share nine times in ten, but another choice of orbitals often changes a share by 10 to 60% of itself, and typically moves a centre by 0.1 eV, or by 0.3 for an early metal's d and 0.7 for a metal's p."}, "notes": ["Our DFT code projects the states on free atoms' orbitals, made orthogonal by Löwdin's method, and our own script averages over energy, so counts and shares are approximate.", "A shell's centre is the mean energy of the middle 80% of its filled states, over all its element's atoms, and its marks are the means around their 10% and 90% points. Its count includes its share of the bonds, so a formally empty shell has one too.", "In our tests against measurement (in arXiv:1505.05245 and arXiv:2007.11150), r²SCAN put the d states of Zn and Cd 1.6 to 3.2 eV too high.", "Energies are from the Fermi level, and states are counted down to −17 eV. A shell may have gaps between its marks, so its centre is a mean and needn't be a level. Weight in a distant band can pull a mark far out, and the centre too.", "Densities of states are of both spins, and are converged to about 5%, except beside narrow peaks and in dips. Those at the Fermi level are averaged over about 0.1 eV, so beside a steep edge they take in its tail."], "caution": "Some of these results are doubtful; see the notes after them.", "structure": {"cell": {"a": 4.097, "c": 8.063}, "sites": [["Mg", "2a", 0, 0, 0], ["Zn", "2c", 0, 0.5, 0.25], ["Al", "2b", 0, 0, 0.5], ["Al", "2d", 0, 0.5, 0.75]], "relaxed_in": "r²SCAN", "starting_structure": "a calculated one from the Alexandria database"}, "values": {"filled_shells": {"Zn 3d": {"electrons_per_atom": 9.9, "centre_eV": -7.75, "lower_mark_eV": -7.9, "upper_mark_eV": -7.5}, "Al 3p": {"electrons_per_atom": 2.8, "centre_eV": -3.75, "lower_mark_eV": -7.8, "upper_mark_eV": -0.8}}, "states_at_the_fermi_level_per_eV_per_atom": 0.35, "mean_states_per_eV_per_atom_in_ranges_from_the_fermi_level": {"−1.5 to 0 eV": 0.33, "−0.3 to 0 eV": 0.34, "0 to 0.3 eV": 0.35, "0 to 1.5 eV": 0.35}, "shares_at_the_fermi_level_percent": {"Al 3p": 52, "Zn 3d": 1, "the rest": 47}, "states_at_the_fermi_level_per_eV_per_atom_of_its_element": {"Zn 3d": 0.013, "Al 3p": 0.37}}, "ground_state": {"method": "r²SCAN", "program": "our DFT code", "energy_above_hull_meV_per_atom": 90, "magnetic_order": "none"}, "notes_on_the_results": {"notes": ["Within 1.5 eV of the Fermi level the density of states, per eV and atom and averaged over about 0.1 eV, is highest (0.41) at the upper end of that range. Within 1.5 eV of the Fermi level it is lowest (0.32) at the lower end of that range.", "The rest of the states lies in shells that aren't named, such as most elements' outer s, or in no orbital, as between the atoms. At the Fermi level it is so large that the named shells are a poor description. Most metals' empty p shells aren't projected on, so their neighbours' counts and shares take in part of that weight."]}, "run_times": {"this_property": ["Our DFT code, r²SCAN single point with density of states (4 atoms, 10×10×10 k-mesh, 18×18×18 k-mesh for the density of states): 37 s on 4 vCPUs (Intel Xeon)."]}}